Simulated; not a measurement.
{"formula": "LaSc3(BO3)4", "space_group": "R32", "property": "Pockels effect", "method": {"name": "r²SCAN perturbation theory for χ⁽²⁾, the Raman tensors, the Born charges and the vibrations at Γ, in a clamped cell at 0 K and at low optical frequency", "program": "The DFT code, with our own scripts for combining those by Veithen, Gonze and Ghosez's formula", "known_error": "The error of these figures isn't known, since our tests against measurement counted no such run."}, "notes": ["The remaining notes are on the crystal's structure and ground state.", "The gap in r²SCAN is typically 20 to 30% too narrow, by our tests."], "values": {"largest_r_pm_per_V": null, "largest_n3r_pm_per_V": null, "largest_n3r_over_the_permittivity_along_the_field_pm_per_V": null}, "structure": {"cell": {"a": 9.836, "c": 7.971}, "sites": [["La", "3a", 0, 0, 0], ["Sc", "9d", 0.4513, 0, 0], ["B", "3b", 0, 0, 0.5], ["B", "9e", 0.5508, 0, 0.5], ["O", "9e", 0.1403, 0, 0.5], ["O", "9e", 0.4106, 0, 0.5], ["O", "18f", 0.0208, 0.8075, 0.1824]], "relaxed_in": "r²SCAN", "starting_structure": "a calculated one from the Materials Project"}, "ground_state": {"method": "r²SCAN", "program": "dft", "energy_above_hull_meV_per_atom": 0, "magnetic_order": "none"}, "notes_on_the_results": {"notes": ["This run failed a check, so its figures are only in these notes, as calculated, and aren't given as values. The clamped permittivity, which follows the same vibrations, rests on a polar vibration so soft, at 29 cm⁻¹, that a small error in the forces would change it by more than a fifth. That vibration's kinetic energy is 42% O, 41% La and 14% Sc.", "The electrons' response keeps r²SCAN's own gap, which is about 4.9 eV on its k-mesh, though a mesh can miss the band edges. The cell is clamped, as above its acoustic resonances, so the part that a piezoelectric strain adds is left out.", "r in pm/V, with its electrons' and its ions' parts in brackets, and x along a and z along c: r₁₁ = +1.02 (+0.72, +0.31), r₄₁ = +0.51 (0.00, +0.51), and symmetry gives the rest.", "The largest coefficient for any polarisation of the light and direction of the field is 1.23 pm/V, for light polarised at θ = 68° from z and φ = 30° from x, and a field along b. The clamped permittivity along that field is 13.6.", "Of that coefficient, taken as positive, the electrons give +0.61 pm/V and the ions +0.62. The ions' largest parts come from the vibrations at 294 cm⁻¹ (+0.51 pm/V, with its kinetic energy 83% on O and 12% on Sc), 382 cm⁻¹ (+0.49 pm/V, with 62% on O and 35% on Sc) and 329 cm⁻¹ (−0.40 pm/V, with 79% on O and 13% on Sc).", "The electrons' refractive index n at low frequency is 1.899 for light polarised across c and 1.812 along it. A field E changes the refractive index n by −n³rE/2.", "The product n³r reaches 8.29 pm/V, for about the same light and field as r.", "The ratio of n³r to the clamped permittivity along the field reaches 0.61 pm/V, for about the same light and field as r."]}, "run_times": {"this_property": ["r²SCAN DFPT Raman tensors and χ⁽²⁾ with their ground state (20 atoms, 3×3×3 k-mesh, further k-points of its own for the field's response): 44 s on 16 vCPUs (AMD EPYC).", "r²SCAN DFPT Γ-point phonons, permittivity and Born charges with their ground state (20 atoms, 54 k-points, further k-points of its own for the field's response): 2.2 min on 16 vCPUs (Intel Xeon).", "Together these used 47 vCPU-minutes."]}}